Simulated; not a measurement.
{"formula": "Mg2IrPt", "space_group": "P4/mmm", "property": "optical response and colour of a metal", "method": {"name": "r²SCAN", "program": "dft", "known_error": "In our tests on 21 metals, its reflectance near 633 nm missed the measured one by 4 percentage points in the median, but by 19 to 28 in copper, TiN and AuAl₂, and in an earlier test by 38 in VN."}, "notes": ["The spectrum is that of independent particles, without local fields or spin–orbit coupling. The free electrons' damping isn't calculated, but taken as 0.1 eV. The transitions between bands are smeared by 0.1 eV, and their lifetimes, which would smooth peaks and dips, are left out.", "A reflectance is a flat surface's at normal incidence, and the colour is that of its mirror reflection in daylight. They and ε are means over polarisations. The film is free-standing and has that mean ε, and the sunlight is AM1.5G. The sphere is far smaller than the wavelength, and a value for a range is a mean over photon energy.", "The lowest plasmon is taken as the first energy at which ε₁ rises through zero with an ε₂ under 2, or under 5 if that zero is sharp. The strongest peak of energy loss can lie far higher. Over 8 eV ε₁ often grazes zero, so the plasmon can be many eV wide, and another zero could have counted. Its energy hasn't been tested against measurement."], "caution": "The crystal's structure or ground state is in some doubt; see the notes after the results.", "values": {"unscreened_plasma_energy_of_free_electrons_eV": 6.29, "least_unscreened_plasma_energy_over_polarisations_eV": 5.88, "polarisation_of_plasmon_and_onset": "none, as they are those of the mean ε", "lowest_plasmon_eV": 16.41, "interband_onset_eV": null, "reflectance_percent": {"450 nm": 57, "550 nm": 67, "633 nm": 68, "650 nm": 68}, "permittivity_at_633_nm": {"ε1": -12, "ε2": 16}, "interband_ε2": {"0.5 eV": 73, "0.75 eV": 54, "1 eV": 35, "1.25 eV": 22, "1.5 eV": 21, "2 eV": 15, "3 eV": 8.2, "5 eV": 6.0}, "plasmonic_quality_−ε1/ε2_at_633_nm": 0.73, "colour_CIELAB": {"L*": 85, "a*": -2, "b*": 8, "C*": 8}, "sunlight_absorbed_by_an_opaque_piece_percent": 29, "daylight_through_a_10_nm_film_percent": 28, "width_of_hyperbolic_range_eV": 0.0, "absorption_of_a_small_sphere_in_water_um2_per_um3": {"400 to 700 nm": 22, "700 to 1350 nm": 4.0}, "mean_interband_ε2_from_800_to_2500_nm": 39}, "structure": {"cell": {"a": 3.122, "c": 6.165}, "sites": [["Mg", "2g", 0, 0, 0.2437], ["Ir", "1c", 0.5, 0.5, 0], ["Pt", "1d", 0.5, 0.5, 0.5]], "relaxed_in": "r²SCAN", "starting_structure": "a calculated one from the Alexandria database"}, "ground_state": {"method": "r²SCAN", "program": "dft", "energy_above_hull_meV_per_atom": 38, "magnetic_order": "none"}, "notes_on_the_results": {"notes": ["The free electrons' plasma energy is 6.29 eV (6.5 across c and 5.9 along c). The mean ε₁ first rises through zero at 7.06 eV, but with an ε₂ of 3.1 that is too damped to count as a plasmon. With such a loss a zero counts only if its width is under a fifth of its energy, and this one's width is more than that energy. The lowest zero that is sharp, or has little loss, is the plasmon at 16.41 eV.", "The mean ε₂ of the transitions between bands is already over 1 at 0.3 eV, the lowest energy that is looked at, so no onset is given. A clear window, in which it stays under 1 just above the plasmon, is looked for only where the plasmon lies under 5 eV.", "At 633 nm, depending on the polarisation, it reflects 69% across c and 65% along c, a contrast of 4 points.", "The absorption of a small sphere of it in water has no strong, clear peak between 0.5 and 5 eV, but rises to 79 μm² per μm³ by 5 eV. The sphere's plasmon needs ε₁ near −3.5 and a small ε₂.", "From 7.02 eV to 7.22 eV, ε₁ is negative for one polarisation and positive for another. But to count as hyperbolic it has to be larger in size than ε₂ in both, and no such range is 0.05 eV wide. Within that stretch it comes nearest at 7.09 eV, where ε is 0.08 + 3.1i across c and −0.08 + 3.1i along c.", "The remaining notes are on the crystal's structure and ground state.", "Another structure of this formula, one from the Materials Project in space group Fm-3m, lies 5 meV per atom below the crystal.", "Spin–orbit coupling takes the ground state's density of states at the Fermi level from 0.34 to 0.42 per eV per atom."]}, "run_times": {"this_property": ["r²SCAN single point with independent-particle optics (4 atoms, 968 k-points, 484-point k-mesh for the optics, 58 bands, k·p interpolation between the k-points): 34 s on 4 vCPUs (Intel Xeon)."]}}